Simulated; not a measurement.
{"formula": "KNaTiO3", "space_group": "C2/c", "property": "lattice thermal conductivity", "of": {"temperature_K": 300}, "method": {"name": "the phonons' Boltzmann equation with three-phonon, four-phonon and isotope scattering, and wave-like tunnelling between branches, on forces from r²SCAN", "program": "The DFT code, phono3py 4.13 and FourPhonon 1.3, with our own scripts for the force constants", "known_error": "In our test of r²SCAN near 300 K on 44 crystals that are bonded in three dimensions, it lay typically 13% above single crystals' measured values and 50% above polycrystals', and one in ten was off by a factor of 2."}, "notes": ["The crystal is taken as perfectly ordered, and any mixing of its elements on one kind of site, as in a solid solution, would usually lower the conductivity, and greatly if their masses differ widely.", "The conductivity is a mean over directions, for the perfect lattice as it is at 0 K, whether or not that survives to this temperature.", "The force constants were fitted to the forces in 118 randomly displaced supercells, with Born charges found by perturbation theory with r²SCAN.", "The strongest bonds set the cubic forces' share, which says little of a loosely held atom.", "The carriers' medians are weighted by the heat that each mode carries, and that of the free path needn't be the product of the other two. These medians follow whichever modes still carry the heat, so more scattering can raise them.", "The carriers' speed along a direction is only its part that way, and the figures that name no direction are of the mean.", "Branches are counted from the lowest at each wavevector.", "The phonons' mesh has 810 wavevectors, and a listed mode's share of the heat is that of all its equivalent wavevectors together. The modes nearest Γ also stand for the longer waves that the mesh misses, so their shares, and those of the lowest frequencies, depend on the mesh. The four-phonon rates are sampled at random, so the lifetime and share of a mode that is scattered mostly that way can be far off.", "Tunnelling between branches is in the conductivity, and is left out of the shares of the heat and of the medians.", "An element's sites are numbered in the order in which the structure lists them.", "Wavevectors q are in the reciprocal axes of the conventional cell.", "The remaining notes are on the crystal's structure and ground state.", "In a wide-gap oxide of Ti, V, Nb, Ta, Mo or W, the gap in r²SCAN is typically 0 to 15% below the measured edge of absorption, by our tests."], "structure": {"cell": {"a": 5.763, "b": 10.953, "c": 5.457, "beta": 97.42}, "sites": [["K", "4e", 0, 0.237, 0.25], ["Na", "4e", 0, 0.9227, 0.25], ["Ti", "4e", 0, 0.5532, 0.25], ["O", "4e", 0, 0.7142, 0.25], ["O", "8f", 0.215, 0.4755, 0.4959]], "relaxed_in": "r²SCAN", "starting_structure": "a calculated one from the Materials Project"}, "values": {"conductivity_W_per_m_K": 4.1, "conductivity_by_axis_W_per_m_K": {"a": 3.2, "b": 3.0, "c": 6.1}, "principal_conductivities_W_per_m_K": [3.0, 3.0, 6.1], "isotopically_pure_conductivity_W_per_m_K": 4.1, "conductivity_in_100_nm_grains_W_per_m_K": 3.4, "conductivity_by_axis_within_one_100_nm_grain_W_per_m_K": {"a": 2.7, "b": 2.4, "c": 5.2}, "frequency_below_which_heat_is_carried_in_100_nm_grains_cm-1": {"50%": 83, "90%": 461}, "percent_of_heat_by_the_lowest_three_branches_in_100_nm_grains": 56, "lattice_thermal_diffusivity_mm2_per_s": 1.7, "isochoric_heat_capacity_MJ_per_m3_K": 2.33, "heat_carriers": {"median_free_path_nm": 13, "median_speed_km_per_s": 3.1, "median_lifetime_ps": 4.5, "percent_of_heat_capacity_that_carries_half_the_heat": 2.1}, "heat_carriers_along_the_best_direction": {"median_speed_km_per_s": 2.9, "median_lifetime_ps": 2.9, "percent_of_heat_capacity_that_carries_half_the_heat": 1.7}, "heat_carriers_along_the_worst_direction": {"median_speed_km_per_s": 2.2, "median_lifetime_ps": 6.4, "percent_of_heat_capacity_that_carries_half_the_heat": 0.65}, "frequency_below_which_heat_is_carried_cm-1": {"50%": 74, "90%": 437}, "percent_of_heat_by_frequency_cm-1": {"0 to 100": 64, "100 to 200": 12, "200 to 300": 6, "300 to 400": 6, "400 to 500": 6, "500 to 600": 3, "over 600": 3}, "percent_of_heat_by_branch": {"1": 20, "2": 25, "3": 18, "4": 2, "5": 1, "6": 1, "7 to 36": 33}, "modes_that_carry_the_most_heat": [{"branch": 3, "at": "q = (0, 1/5, 0)", "equivalent_wavevectors": 2, "frequency_cm-1": 36, "speed_km_per_s": 5.8, "lifetime_ps": 20, "percent_of_heat": 1.9}, {"branch": 3, "at": "q = (0, 0, 1/9)", "equivalent_wavevectors": 2, "frequency_cm-1": 54, "speed_km_per_s": 7.5, "lifetime_ps": 10, "percent_of_heat": 1.9}, {"branch": 3, "at": "q = (0, 1/5, 1/9)", "equivalent_wavevectors": 4, "frequency_cm-1": 61, "speed_km_per_s": 6.8, "lifetime_ps": 7.5, "percent_of_heat": 1.8}, {"branch": 2, "at": "q = (0, 1/5, 1/9)", "equivalent_wavevectors": 4, "frequency_cm-1": 36, "speed_km_per_s": 4.0, "lifetime_ps": 17, "percent_of_heat": 1.4}, {"branch": 2, "at": "q = (0, 1/5, 0)", "equivalent_wavevectors": 2, "frequency_cm-1": 20, "speed_km_per_s": 3.3, "lifetime_ps": 41, "percent_of_heat": 1.2}, {"branch": 3, "at": "q = (1/9, 0, 0)", "equivalent_wavevectors": 2, "frequency_cm-1": 41, "speed_km_per_s": 6.2, "lifetime_ps": 10, "percent_of_heat": 1.2}, {"branch": 3, "at": "q = (1/9, 0, −1/9)", "equivalent_wavevectors": 2, "frequency_cm-1": 59, "speed_km_per_s": 6.7, "lifetime_ps": 9.1, "percent_of_heat": 1.2}, {"branch": 3, "at": "q = (1/9, 1/5, 1/9)", "equivalent_wavevectors": 4, "frequency_cm-1": 62, "speed_km_per_s": 6.3, "lifetime_ps": 6.8, "percent_of_heat": 1.2}], "heat_capacity_weighted_anharmonic_linewidth_percent_of_frequency": 3.1, "cubic_forces_at_classical_thermal_displacements_percent_of_harmonic": 17, "four_phonon_percent_of_heat_carrying_phonons_scattering": 15, "tunnelling_percent_of_conductivity": 10}, "ground_state": {"method": "r²SCAN", "program": "dft", "energy_above_hull_meV_per_atom": 0, "magnetic_order": "none"}, "notes_on_the_results": {"notes": ["The direction of the lowest principal value lies along b.", "The conductivity would be 20% higher without four-phonon scattering, and 1% lower in the relaxation-time approximation.", "Our own correction for the longest sound waves, which phono3py's mesh samples poorly, gives 8% of the conductivity.", "The grains' walls are taken to scatter every phonon. The conductivity in grains includes 0.40 W/(m K) of tunnelling, which was calculated again with the walls' scattering added to the modes' widths. The values by axis within one grain include tunnelling.", "Tunnelling isn't calculated again for the mean values without four-phonon scattering and with one isotope of each element, but is held at 0.40 W/(m K).", "By the fitted force constants, the lowest optical mode at Γ is 71 cm⁻¹, with 52% of its kinetic energy on O (26% on O2 and 26% on O1) and 32% on K; and the lowest mode of the waves that double the cell, at q = (0, 0, 1/2), is 57 cm⁻¹, moving the atoms mostly along a, with 38% of its kinetic energy on K, 34% on O (18% on O2 and 16% on O1) and 19% on Ti. A mode can be low because its atoms are heavy, so these shares needn't show which atom is held most loosely.", "A separate calculation of its harmonic spectrum, by frozen waves, found no imaginary mode at its own wavevectors."]}, "run_times": {"this_property": ["Drawing of randomly displaced supercells: 2 s on 4 vCPUs (AMD EPYC).", "r²SCAN single point, 20 runs (60 atoms): from 9 s (6 k-points) to 16 s (2×2×2 k-mesh) on 16 vCPUs (AMD EPYC), summing to 4.1 min.", "r²SCAN single point, 102 runs: from 10 s (36 atoms, 4 k-points) to 33 s (48 atoms, 2×2×2 k-mesh) on 4 vCPUs, summing to 35 min.", "r²SCAN DFPT permittivity and Born charges with their ground state (12 atoms, 64 k-points, further k-points of its own for the field's response): 13 s on 16 vCPUs (AMD EPYC).", "phono3py and FourPhonon, phonon Boltzmann transport with three-phonon scattering and randomly sampled four-phonon processes, after a fit of force constants to given forces (12 atoms, 810 three-phonon q-points): 8.7 min on 16 vCPUs (Intel Xeon).", "Together these used 5.8 vCPU-hours."]}}